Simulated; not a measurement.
{"formula": "Au2CuAl", "space_group": "Fm-3m", "property": "Bader charges", "method": {"name": "r²SCAN, with Bader's analysis of the density", "program": "our DFT code", "known_error": "In our tests on over 100 crystals, our DFT code's and VASP's mean charges of an element differed by 0.01 e in the median, and by about 0.3 e at most, in perchlorates, where our DFT code's match a calculation with all the electrons."}, "notes": ["A Bader charge is not an oxidation state: in a salt it's usually smaller, and in an alloy it also counts how the atoms share the space.", "Our own script averages the atoms' charges, and gives any maximum of the density on a bond between two like atoms of a non-metal or metalloid to those atoms.", "Electrons between the atoms, as in an electride, count as an atom's unless the density has a maximum there.", "The values leave out spin–orbit coupling."], "structure": {"cell": {"a": 6.23}, "sites": [["Au", "8c", 0.25, 0.25, 0.25], ["Cu", "4a", 0, 0, 0], ["Al", "4b", 0.5, 0.5, 0.5]], "relaxed_in": "r²SCAN", "starting_structure": "a calculated one from the Open Quantum Materials Database"}, "values": {"mean_charges_e": {"Au": -1.13, "Cu": 0.32, "Al": 1.94}, "mean_basin_volumes_Å3": {"Au": 21.5, "Cu": 11.1, "Al": 6.4}}, "ground_state": {"method": "r²SCAN", "program": "our DFT code", "energy_above_hull_meV_per_atom": 0, "magnetic_order": "none"}, "run_times": {"this_property": ["Our DFT code, r²SCAN single point with Bader charges (4 atoms, 15×15×15 k-mesh): 11 s on 4 vCPUs (AMD EPYC)."]}}